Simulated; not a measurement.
{"property": "adsorption energy beyond DFT", "adsorbate": "H2S", "adsorbate_name": "hydrogen sulfide", "adsorbate_formula": "H2S", "surface": "graphite(0001)", "series": ["Adsorption of the hydrides of Si, P, S and Cl on graphite(0001), changing the element", "Adsorption of H2S on layered materials, changing the material"], "definition": "The energy of the slab with one adsorbate, less those of the relaxed clean slab and the free adsorbate, so that a negative one means binding. It has no zero-point, thermal or spin–orbit term.", "slab": "The slab was cut from the bulk crystal, with 3 sheets. The lowest 2 are held. Its cell has 150 C, and one adsorbate on one side, which is 0.77 per nm².", "structures": "A value beyond DFT is from single points on r²SCAN+rVV10's lattice and structures, and not at its own minimum. The structure with the adsorbate is the lowest found in which it stays whole, from poses that learned potentials proposed. No atom of it is within bonding distance of the surface, and it has no ordinary hydrogen bond.", "methods": {"RPA": "Exact exchange and the RPA's correlation on PBEsol's orbitals, with PAW, cutoffs of 570 eV for the orbitals and 200 eV for the response, and the DFT code's own corrections for that cutoff and for the mesh. It takes the whole slab, without spin, in a cell 24 Å high, with a shifted 2×2 mesh, and the free adsorbate in a box. The slab has Fermi–Dirac smearing of 0.1 eV.", "the functionals": "Plane-wave PAW DFT, with a dipole correction and Gaussian smearing of 0.2 eV, extrapolated to none. r²SCAN+rVV10 relaxed the slabs at a cutoff of 570 eV with a shifted 3×3 mesh. rev-vdW-DF2 and RPBE-D3 are self-consistent single points on those structures, at 510 eV. D3 is the dftd3 library's, with zero damping for RPBE. The free adsorbate is in a box, at Γ with 0.01 eV of smearing. The DFT code's cutoffs are the middle of a smooth edge, and its single points have its search for lower electronic states. The slab's runs have no spin."}, "known_errors": {"beyond DFT": "Against 7 measured energies of small molecules on graphite, RPA erred by 0.07 eV (24%) on average, nearly all by binding too weakly, which met our marks; r²SCAN+rVV10 erred by 0.01 eV (4%) in the same cases. In tests of convergence alone, a finer mesh or a higher response cutoff moved the RPA by 0.01 eV (1%) on average.", "the functionals": "Against 9 measured energies of hydrocarbons, N₂ and CO on graphite or graphene, r²SCAN+rVV10 passed our check. It missed them by 0.01 eV on average (3% of their mean), and changes between like cases by 0.02 eV (7%). The other methods' errors in the energies were 6% in rev-vdW-DF2 and 6% in RPBE-D3. None of those adsorbates had S, so this case counts as unchecked. In 76 adsorptions of molecules on silicon and, less often, its oxide and nitride, mostly weak ones, the mean differences from our values corrected to CCSD(T) were 8% (0.05 eV) for r²SCAN+rVV10, 10% for rev-vdW-DF2, 12% for ωB97M-V, 15% for RPBE-D3 and 17% for HSE06-D3. In 70 random cases, two searches that were at least as thorough as this one differed by over 0.05 eV in five (by up to 1.2 eV, or about 50%), and in a sixth only one of them found a minimum with the molecule whole. So a lower structure is missed in a few per cent or more. In 25 cases, 1.3 to 2 times the area moved the energy by 0.02 eV on average (1%), and 0.19 at most. In 27 cases on nine crystalline faces, a slab half as thick again moved it by 0.01 eV on average (1%) and 0.08 at most, but on rutile TiO₂(110) the thickness moved it by up to 0.3 eV (12%)."}, "adsorption_energy_eV": {"RPA": -0.15, "r²SCAN+rVV10": -0.19, "rev-vdW-DF2": -0.18, "RPBE-D3": -0.19}, "agreement": "All the methods agree on the sign.", "structure": {"about": "In Å, from the slab's nearest atom, with z along the outward normal.", "cell_ang": [[12.274, 0.0, 0.0], [-6.137, 10.629, 0.0], [0.0, 0.0, 24.0]], "adsorbate": ["S 0.06 -2.54 3.30", "H 0.05 -2.00 4.53", "H 0.02 -1.33 2.72"], "nearest_atoms_of_the_slab": ["C 0.00 0.00 0.00", "C 1.23 -0.71 0.00", "C -1.23 -0.71 0.00", "C 1.23 -2.13 -0.01", "C -1.23 -2.13 -0.01", "C 0.00 -2.83 -0.01", "C 0.00 -4.25 0.00", "C 0.00 1.42 0.01", "C 2.46 0.00 0.00", "C -2.46 0.00 0.00"]}, "run_times": ["the RPA on PBEsol's orbitals, in the DFT code, 3 runs (3 to 153 atoms): 19 to 297 s each on one H200."]}